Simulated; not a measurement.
{"formula": "TeSe2", "space_group": "C2", "property": "relaxed structure and formation energy", "method": {"name": "r²SCAN+rVV10", "program": "dft", "known_error": "On crystals of molecules or chains in our tests, it missed measured formation enthalpies by 0.07 eV per atom and volumes by 3% on average. Its competing phases and elements may have used one too. Put on one zero, their energies agreed within 0.13 meV per atom in nine of ten, but about one magnetic run in fifty ended in another state."}, "notes": ["DFT took every step of the relaxation. No distortion of lower symmetry was looked for, except any that an order of spins or orbitals brings, so the crystal may be unstable against one.", "The values with spin–orbit coupling rest on a further run, with no atom moved. All the others leave it out.", "The hull is built from a list of measured and predicted phases of these elements, in the same method. Most of those were relaxed by a learned potential and then loosely by DFT, which in a few left the potential's cell as it was.", "The formation energy is relative to trigonal Te and trigonal Se.", "Without spin–orbit coupling, a narrow gap in r²SCAN+rVV10 of a compound of Sb, Te, Hg or Tl can be too wide as well as too narrow."], "values": {"formation_energy_eV_per_atom": -0.015, "energy_above_hull_meV_per_atom": 0, "cohesive_energy_eV_per_atom": 2.65, "band_gap_eV": 0.76, "gap_is_direct": false, "least_direct_gap_eV": 0.84, "density_g_per_cm3": 5.48, "volume_Å3_per_atom": 28.82, "magnetic_order": "none", "formation_energy_with_spin_orbit_eV_per_atom": -0.014, "band_gap_with_spin_orbit_eV": 0.67, "least_direct_gap_with_spin_orbit_eV": 0.71, "dimensions_of_bonding": 1, "is_polar": true, "nearest_neighbours_Å": {"Se–Se": 2.43, "Te–Se": 2.61}, "neighbours": {"Te": "2 Se at 2.61 Å (103° apart)", "Se": "1 Se at 2.43 Å and 1 Te at 2.61 Å (Se–Se–Te 104°)"}, "lowest_mixture_of_other_formulas": [{"formula": "TeSe", "space_group": "P1", "share_of_atoms": 0.667, "formation_energy_eV_per_atom": -0.015, "structure_is_from": "the Materials Project"}, {"formula": "Se", "share_of_atoms": 0.333}], "energy_above_that_mixture_meV_per_atom": -5}, "structure": {"cell": {"a": 7.601, "b": 4.257, "c": 5.345, "beta": 91.11}, "sites": [["Te", "2a", 0, 0, 0], ["Se", "4c", 0.1157, 0.6172, 0.6599]], "relaxed_in": "r²SCAN+rVV10", "before_relaxation": {"source": "a calculated one from the Alexandria database", "space_group": "P1", "cell": {"a": 4.142, "b": 5.308, "c": 9.458, "alpha": 74.79, "beta": 77.9, "gamma": 89.99}, "sites": [["Te", "1a", 0, 0, 0], ["Te", "1a", 0.2885, 0.7517, 0.4441], ["Se", "1a", 0.5357, 0.6097, 0.1017], ["Se", "1a", 0.6393, 0.3944, 0.8988], ["Se", "1a", 0.8309, 0.3575, 0.5451], ["Se", "1a", 0.9212, 0.142, 0.3423]]}}, "notes_on_the_results": {"notes": ["The crystal's relaxation began in space group P1 with 6 atoms in the primitive cell, and ended within 0.03 Å of the higher symmetry of space group C2.", "The strongest bonds, judged by their lengths, form chains, and the shortest contact between those is Te–Se at 3.32 Å.", "Another structure of this formula, one from Alexandria in space group P-3m1, whose strongest bonds, judged by their lengths, form layers, lies 13 meV per atom above the crystal.", "No moments survive from a start with parallel spins.", "The band gap is indirect, from a point near k = (0.83, 0.37, 0.47) to a point near k = (1, 0.33, −0.5). At their nearest, the two edges' k-points lie 0.15 Å⁻¹ apart. The least direct gap lies at a point near k = (1, 0.31, −0.49). Here k is in the reciprocal axes of the conventional cell."]}, "run_times": {"relaxation_and_ground_state": ["The learned potential PET-MAD, first guess at the structure, which DFT may not use (6 atoms): 10 s on 4 vCPUs (Intel Xeon).", "r²SCAN+rVV10 single point, 4 runs: from 6 s (3 atoms, 72 k-points) to 21 s (6 atoms, 48 k-points, spin-polarised) on 4 vCPUs (AMD EPYC), summing to 57 s.", "r²SCAN+rVV10 relaxation, 6 runs: from 11 s (6 atoms, 60 k-points, 7 steps) to 30 s (6 atoms, 224 k-points, 7 steps) on 16 vCPUs (AMD EPYC), summing to 1.9 min.", "r²SCAN+rVV10 relaxation, 3 runs: from 13 s (3 atoms, 120 k-points, 6 steps) to 30 s (6 atoms, 36 k-points, 12 steps) on 4 vCPUs (AMD EPYC), summing to 63 s.", "r²SCAN+rVV10 single point with band energies, 3 runs (3 atoms, 120 k-points): from 8 s (bands at 23 k-points) to 15 s (bands at 192 k-points) on 4 vCPUs (AMD EPYC), summing to 32 s.", "r²SCAN+rVV10+SOC single point with band energies, 2 runs (3 atoms, 72 k-points): 12 s (bands at 14 k-points) and 15 s (with a search for the band edges over many further k-points) on 4 vCPUs.", "Together these used 42 vCPU-minutes."]}}